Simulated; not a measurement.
{"formula": "TaMoN", "space_group": "P4/nmm", "property": "vacancy", "of": {"defect": "N vacancy", "charge": 0}, "method": {"name": "r²SCAN supercell, relaxed in a fixed cell", "program": "dft", "known_error": "In 25 pure metals the vacancy's energy was 0.3 eV from the measured one on average and up to 1.1 eV off; no alloy or metallic compound was checked, and of magnetic compounds only two oxides, whose O vacancies were 0.3 and 0.9 eV too high."}, "notes": ["It is in a supercell of 60 atoms that repeats every 9.7 Å.", "In the compound the chemical potential of N is at most its element's, and wherever it is lower, the vacancy costs less by as much.", "The values leave out spin–orbit coupling."], "structure": {"origin_choice": 2, "cell": {"a": 3.077, "c": 7.813}, "sites": [["Ta", "2c", 0.25, 0.25, 0.1663], ["Mo", "2c", 0.25, 0.25, 0.597], ["N", "2c", 0.25, 0.25, 0.8768]], "relaxed_in": "r²SCAN", "starting_structure": "a measured one from the Crystallography Open Database"}, "values": {"formation_energy_with_its_atom_put_in_its_element_eV": 3.36, "the_same_with_no_atom_moved_eV": 3.48, "element_as": "N₂ molecules", "change_of_net_moment_muB": 0.0}, "ground_state": {"method": "r²SCAN", "program": "dft", "energy_above_hull_meV_per_atom": 19, "magnetic_order": "none"}, "notes_on_the_results": {"notes": ["Relaxing moves the nearest atoms: 1 Mo by 0.03 Å outwards; 5 Ta by 0.02 to 0.16 Å inwards.", "A learned potential (PET-OMat) gave DFT its first guess, and found no other low minimum by pushing the atoms around this vacancy."]}, "run_times": {"this_property": ["The learned potential PET-OMat, relaxations of a supercell with a vacancy (59 atoms, 1 defect position): 28 s on 16 vCPUs (AMD EPYC).", "r²SCAN relaxation in a fixed cell, 2 runs (3×3×3 k-mesh): 97 s (60 atoms, 5 steps) and 1.7 min (59 atoms, 7 steps) on 4 vCPUs (Intel Xeon 6975P-C).", "r²SCAN single point (59 atoms, 3×3×3 k-mesh, spin-polarised): 64 s on 16 vCPUs (Intel Xeon).", "r²SCAN single point, 4 runs: from 4 s (6 atoms, 270 k-points) to 2.0 min (59 atoms, 3×3×3 k-mesh, spin-polarised) on 4 vCPUs, summing to 2.9 min.", "r²SCAN single point (59 atoms, 200 k-points): 5 s on one H100 GPU.", "Together these used 50 vCPU-minutes and 5 s of an H100.", "Its runs, timed or not, include those on the perfect crystal, but not any shared ones behind its element's energy."]}}